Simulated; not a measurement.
{"step": "Si–O + H₂ → Si–H + H–O", "site": "one of the stack's own Si–O bonds", "place": "1.3 Å into the amorphous SiO₂ from interface 1, amorphous HfO₂ under amorphous SiO₂", "stack": "amorphous HfO₂ on amorphous SiO₂", "series": ["the reactions of one bond (at Si134–O83, one of the stack's own Si–O bonds) in a stack of amorphous HfO₂ on amorphous SiO₂, by the reagent", "the step X–Y + H₂ → X–H + H–Y (X and Y are the bond's own atoms), at the bonds of one interface in a stack of amorphous HfO₂ on amorphous SiO₂, at interface 1, amorphous HfO₂ under amorphous SiO₂"], "model": "The clean cell has 225 atoms and is 11.0 × 11.0 Å in the plane. It repeats 12 Å of amorphous HfO₂ and 12 Å of amorphous SiO₂, with no vacuum. The periodic stack has 12 Å of amorphous HfO₂ and 12 Å of amorphous SiO₂, with two abrupt interfaces and no hydrogen. Both glasses were melted and quenched together, with walls to keep their cations from mixing, on the learned potential NEP89, and then annealed on the learned potential PET-MAD, while a restraint kept the layers from polarising along the normal. This one was chosen from 12 that r²SCAN relaxed, by their energies, gaps, built-in fields and odd coordinations. r²SCAN aged it by keeping whichever of 441 local disturbances lowered it, and relaxed its atoms and its period at a fixed area. It is one model of many possible local structures.", "method": "Plane-wave PAW DFT in our DFT code, with waves that fade out about a cutoff of 510 eV and end at 561, the one k-point (¼, ¼, ¼) and 0.01 eV of Gaussian smearing. A model of springs sketched routes for this step, with its possible partners and the sides from which they meet. A learned potential followed those, and proposed 2 routes. The meta-GGA r²SCAN took a single point at each one's top, and relaxed the ends of each, with all atoms free in a fixed lattice. It ran a climbing-image nudged elastic band of five inner images on 1 of them. The screened hybrid HSE06 then relaxed that route's ends and band again. The values in the double range-separated hybrid HISS are single points on HSE06's structures. The values in r²SCAN+rVV10 and the GGA RPBE are single points on r²SCAN's structures. The periodic images of each stage's fitted dipole are removed by this study's own model of layered dielectrics. Every functional's start, top and end were solved with a search for lower electronic states. This is one step at one site of one model, and another mechanism can be lower. The energies have no vibrations, tunnelling or temperature.", "known_errors": "Against 10 measured activation energies of H₂'s reaction with dangling bonds and of the H's loss, with zero-point terms, HSE06 was 0.35 eV off on average (16% of their size). That missed our marks, but beat predicting no change between like cases. The others' mean misses were: HISS 0.36 eV (17%), r²SCAN 0.39 eV (18%). At the Si and Ge of a channel, its barriers counted from H₂ in the gas were on average 0.33 eV too low (21%), and its energies to free an H atom 0.48 eV too high (18%). Some of the measured barriers count from H₂ dissolved in the oxide, which could move that first error by 0.1 eV (6%) either way. Those are all in Si, SiGe, SiC or SiO₂, and no other material's, passivant's or step's energy was checked. In 162 cases drawn at random, a wider search from another seed found a top over 0.1 eV lower in r²SCAN for 11, by up to 1.05 eV (65% of its barrier). In 124 cases, VASP's r²SCAN barrier on the same structures differed by 0.01 eV on average (0.9%).", "notes": ["In r²SCAN another route's end, with the products placed otherwise, lies 1.14 eV under this one's, so the barrier from there is that much higher."], "conventions": "The reaction energy is the end's less the start's. Each is this route's own local minimum, with the reactants or the products side by side, and their lowest form can lie well under it. Atoms keep their numbers in the clean stack, but for added ones and the site's own H, which follow those, and z runs across the layers. Each near atom is given in one periodic image, so a bond may cross the cell's edge. An IAO charge is an atom's charge in our DFT code's intrinsic atomic orbitals.", "bonds_in_HSE06": {"broken": ["O83–Si134", "H226–H227"], "formed": ["O83–H227", "Si134–H226"]}, "barrier_eV": {"HSE06": 3.99, "HISS": 4.16, "r²SCAN": 3.96, "r²SCAN+rVV10": 3.93, "RPBE": 3.86}, "reverse_barrier_eV": {"HSE06": 1.03, "HISS": 1.08, "r²SCAN": 0.94, "r²SCAN+rVV10": 0.93, "RPBE": 1.0}, "reaction_energy_eV": {"HSE06": 2.95, "HISS": 3.08, "r²SCAN": 3.02, "r²SCAN+rVV10": 3.0, "RPBE": 2.85}, "eV over the neutral site alone and H₂ in the gas": {"start": {"HSE06": 0.1, "HISS": 0.07, "r²SCAN": 0.0, "r²SCAN+rVV10": -0.11, "RPBE": 0.3}, "top": {"HSE06": 4.08, "HISS": 4.22, "r²SCAN": 3.96, "r²SCAN+rVV10": 3.81, "RPBE": 4.16}, "end": {"HSE06": 3.05, "HISS": 3.15, "r²SCAN": 3.02, "r²SCAN+rVV10": 2.89, "RPBE": 3.15}}, "agreement_of_the_functionals": {"spread_of_the_barrier": "0.30 eV, or 8% of HSE06's barrier", "all_give_the_reaction_energy_one_sign": true}, "paths": {"HSE06": {"distance_along_it_angstrom": [0.0, 1.48, 2.97, 4.57, 5.86, 7.29, 8.64], "uncorrected_energy_eV": [0.0, 0.22, 1.51, 3.99, 3.45, 3.1, 2.95], "lengths_angstrom": {"O83–Si134": [1.67, 1.67, 1.7, 2.49, 2.88, 2.9, 2.97], "O83–H227": [3.18, 2.7, 1.97, 1.42, 1.0, 0.96, 0.97], "Si134–H226": [4.49, 3.45, 2.51, 1.7, 1.47, 1.43, 1.44], "H226–H227": [0.74, 0.74, 0.73, 0.81, 1.19, 1.96, 2.21]}}, "r²SCAN": {"distance_along_it_angstrom": [0.0, 1.5, 3.13, 4.55, 5.89, 7.29, 8.62], "uncorrected_energy_eV": [0.0, 0.24, 1.83, 3.96, 3.48, 3.13, 3.02], "lengths_angstrom": {"O83–Si134": [1.67, 1.67, 1.73, 2.5, 2.9, 2.89, 2.97], "O83–H227": [3.16, 2.63, 1.87, 1.44, 1.01, 0.97, 0.97], "Si134–H226": [4.49, 3.46, 2.41, 1.71, 1.47, 1.43, 1.43], "H226–H227": [0.74, 0.74, 0.72, 0.81, 1.17, 2.06, 2.24]}}}, "hydrogen's_vibrations_in_r²SCAN": {"moving_atoms_with_all_others_held": ["H226", "H227"], "harmonic_modes_per_cm": {"start": [171, 259, 291, 323, 361, 4403], "top": ["133i", 465, 929, 1231, 1374, 3363], "end": [650, 907, 939, 1084, 2474, 3570], "H₂ in the gas": [4437]}, "zero_point_energy_to_add_eV": {"barrier": {"H": 0.096, "D": 0.068}, "top_over_H₂_in_the_gas": {"H": 0.18, "D": 0.13}, "reverse_barrier": {"H": -0.14, "D": -0.099}, "reaction_energy": {"H": 0.236, "D": 0.167}}}, "rates": {"about": "Estimates as (kT/h) exp(−barrier/kT), with any zero-point term above, and with no entropy or tunnelling. They are for atoms that already lie as at that end, so the supply of a reactant isn't in them. A barrier under 0.15 eV has none, nor has a path with no top between its ends, or an end that is held or that lies over a dip. The isotope ratio is from the harmonic partition functions of the modes above. An error of 0.1 eV is a factor of 18 at 125 °C, and of 6 at 400 °C.", "forward at 125 °C": {"log10_per_second": {"HSE06": -38.8, "HISS": -41.0, "r²SCAN": -38.4, "r²SCAN+rVV10": -38.0, "RPBE": -37.2}, "spread_in_decades": 3.8, "rate_over_that_with_D_for_every_moving_H": 1.0}, "forward at 400 °C": {"log10_per_second": {"HSE06": -17.4, "HISS": -18.7, "r²SCAN": -17.2, "r²SCAN+rVV10": -17.0, "RPBE": -16.5}, "spread_in_decades": 2.2, "rate_over_that_with_D_for_every_moving_H": 1.4}, "reverse at 125 °C": {"log10_per_second": {"HSE06": 1.7, "HISS": 1.0, "r²SCAN": 2.8, "r²SCAN+rVV10": 2.9, "RPBE": 2.0}, "spread_in_decades": 1.9, "rate_over_that_with_D_for_every_moving_H": 3.3}, "reverse at 400 °C": {"log10_per_second": {"HSE06": 6.5, "HISS": 6.1, "r²SCAN": 7.2, "r²SCAN+rVV10": 7.2, "RPBE": 6.7}, "spread_in_decades": 1.1, "rate_over_that_with_D_for_every_moving_H": 2.1}}, "electrons_in_HSE06": {"gap of amorphous HfO₂, eV": 5.55, "start": {"iao_charges": {"H226": 0.03, "H227": -0.03, "O83": -0.89, "Si134": 1.82}}, "top": {"iao_charges": {"H226": -0.01, "H227": 0.15, "O83": -0.88, "Si134": 1.76}}, "end": {"iao_charges": {"H226": -0.21, "H227": 0.41, "O83": -0.8, "Si134": 1.56}, "localised orbitals over the valence edge of amorphous HfO₂": [{"eV": -0.12, "spin": "both", "filling": 1.0, "largest_shares": {"H226": 0.22, "O161": 0.14, "O196": 0.11, "O83": 0.09}}]}}, "ends_in_HSE06": {"start": [{"atom": "H226", "bonds_angstrom": {"H227": 0.743}}, {"atom": "H227", "bonds_angstrom": {"H226": 0.743}}, {"atom": "O83", "bonds_angstrom": {"Si131": 1.654, "Si134": 1.665, "Hf23": 2.314}, "bond_angles_degrees": [114.0, 120.0, 126.0]}, {"atom": "Si134", "bonds_angstrom": {"O95": 1.601, "O58": 1.609, "O196": 1.616, "O83": 1.665}, "bond_angles_degrees": [102.1, 105.1, 105.1, 109.7, 111.0, 122.0]}], "end": [{"atom": "H226", "bonds_angstrom": {"Si134": 1.435}}, {"atom": "H227", "bonds_angstrom": {"O83": 0.965}}, {"atom": "O83", "bonds_angstrom": {"H227": 0.965, "Si131": 1.657, "Hf23": 2.363}, "bond_angles_degrees": [99.7, 115.4, 134.3]}, {"atom": "Si134", "bonds_angstrom": {"H226": 1.435, "O58": 1.625, "O196": 1.625, "O95": 1.643}, "bond_angles_degrees": [97.5, 106.0, 106.1, 107.7, 113.6, 124.2]}]}, "near_atoms_in_HSE06_angstrom": {"start": {"H227": [2.06, 1.39, -0.17], "H226": [2.52, 1.89, 0.14], "O83": [-0.32, -0.69, -0.52], "Si134": [-1.41, -0.23, 0.64], "O76": [1.87, -1.13, 0.8], "Si131": [0.81, -1.85, -0.19], "O161": [-0.28, 1.99, -1.34], "O58": [-2.38, 0.84, -0.08], "O196": [-0.53, 0.49, 1.79], "Hf23": [-0.53, 0.46, -2.52], "O95": [-2.21, -1.59, 0.91], "O192": [-0.16, 3.02, 1.08], "O61": [0.12, -3.05, 0.64], "Si155": [0.07, 1.96, 2.25], "O47": [1.48, 0.39, -2.84], "Si126": [-0.6, 3.29, -0.45], "O180": [-2.46, -0.56, -2.21], "O71": [1.38, -2.25, -1.62], "Si153": [-3.4, 0.41, -1.3], "O200": [1.61, 2.03, 2.78], "O209": [3.77, -1.02, -0.92], "O193": [-0.65, -1.29, -3.7], "Si125": [-3.25, -2.85, 0.87], "O51": [-4.21, 0.43, 2.07], "O46": [-4.08, -2.99, -0.5], "O210": [3.26, 3.04, -2.39], "O44": [3.75, 4.04, 0.27], "O206": [5.37, 1.97, 0.49]}, "top, those over 0.1 Å from the start": {"H227": [0.0, 0.0, 0.0], "H226": [0.08, 0.48, 0.65], "O83": [-0.24, -0.99, -0.99], "Si134": [-1.5, -0.06, 0.96], "O76": [1.81, -1.21, 0.6], "Si131": [0.84, -2.05, -0.44], "O161": [-0.23, 1.89, -1.29], "O196": [-0.95, 0.67, 2.29], "O95": [-2.04, -1.55, 0.97], "O192": [-0.28, 2.96, 1.14], "O61": [0.14, -3.19, 0.47], "Si155": [-0.12, 2.12, 2.49], "O71": [1.62, -2.54, -1.75], "O200": [1.45, 2.1, 2.89], "O209": [3.8, -0.95, -1.0], "Si125": [-3.16, -2.8, 0.84], "O46": [-3.97, -2.93, -0.54]}, "end, those over 0.1 Å from the start": {"H227": [-1.14, -1.77, -1.07], "H226": [-0.25, -0.08, 0.04], "O83": [-0.24, -1.62, -1.37], "Si134": [-1.43, -0.06, 0.85], "O76": [1.73, -1.13, 0.59], "Si131": [0.95, -2.2, -0.37], "O161": [-0.33, 1.9, -1.33], "O58": [-2.48, 0.91, 0.09], "O196": [-0.77, 0.61, 2.18], "O95": [-2.09, -1.56, 0.81], "O61": [0.18, -3.24, 0.58], "Si155": [-0.02, 2.06, 2.4], "O180": [-2.42, -0.55, -2.1], "O71": [1.97, -2.67, -1.5], "Si153": [-3.39, 0.42, -1.19], "O200": [1.55, 2.12, 2.83], "O209": [3.77, -0.74, -0.94], "O193": [-0.7, -1.26, -3.88], "O51": [-4.31, 0.39, 2.15]}}, "run_times": ["r²SCAN relaxation in our DFT code (225 atoms): 109 s on 16 vCPUs (AMD EPYC).", "r²SCAN single point with a search for lower states in our DFT code, 4 runs (225 to 227 atoms): 203 to 550 s each on 16 vCPUs (AMD EPYC, AMD EPYC 9755, Intel Xeon, Intel Xeon 6975P-C).", "sketches of the reaction's routes from a model of springs: 4 s on 2 vCPUs (AMD EPYC).", "searches for saddles and their ends with a learned potential, and not DFT (227 atoms): 68 s on one shared H100.", "r²SCAN single point in our DFT code, 2 runs (227 atoms): 57 to 70 s each on 16 vCPUs (AMD EPYC, Intel Xeon 6975P-C).", "r²SCAN relaxation of a reaction's end in our DFT code, 4 runs (227 atoms): 240 to 335 s each on 16 vCPUs (AMD EPYC 9755, Intel Xeon 6975P-C, Intel Xeon Platinum 8375C).", "r²SCAN elastic band in our DFT code (227 atoms): 3,449 s on 16 vCPUs (Intel Xeon).", "HSE06 relaxation in our DFT code (225 atoms): 633 s on 16 vCPUs (AMD EPYC).", "HSE06 single point with a search for lower states in our DFT code (225 atoms): 48 s on one H200.", "HSE06 relaxation of a reaction's end in our DFT code, 2 runs (227 atoms): 785 to 1,301 s each on 16 vCPUs (AMD EPYC 9755, Intel Xeon).", "HSE06 elastic band in our DFT code (227 atoms): 7,649 s on 32 vCPUs (Intel Xeon).", "HSE06 single point with a search for lower states in our DFT code, 3 runs (227 atoms): 1,118 to 2,008 s each on 32 vCPUs (AMD EPYC, AMD EPYC 9755, Intel Xeon).", "HISS single point with a search for lower states in our DFT code, 3 runs (227 atoms): 1,188 to 2,331 s each on 32 vCPUs (AMD EPYC, AMD EPYC 9755).", "HISS single point with a search for lower states in our DFT code (225 atoms): 75 s on one H200.", "RPBE single point with a search for lower states in our DFT code, 4 runs (225 to 227 atoms): 91 to 299 s each on 16 vCPUs (AMD EPYC, AMD EPYC 9755, Intel Xeon, Intel Xeon 6975P-C).", "r²SCAN+rVV10 single point with a search for lower states in our DFT code, 4 runs (225 to 227 atoms): 117 to 211 s each on 16 vCPUs (AMD EPYC, Intel Xeon 6975P-C).", "r²SCAN displacements of hydrogen in our DFT code, 3 runs (227 atoms): 373 to 851 s each on 16 vCPUs (AMD EPYC 9755, Intel Xeon, Intel Xeon Platinum 8375C)."]}